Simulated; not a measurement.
{"guest": "Rh", "face": "CsCl-type RuSi(110)", "about": "Rh in place of Ru, from the face inwards. That bears on whether it gathers at the face of a growing film of RuSi, or is buried in it. The face was cut from the crystal with a = 2.93 Å, with Ru and Si outermost.", "method": "Plane-wave PAW DFT in VASP 6.6.1, with its usual datasets at 450 eV. rev-vdW-DF2 made the structures, from the proposals of the learned potential PET-MAD. RPBE, BEEF-vdW and r²SCAN+rVV10 are single points on those, with all lengths scaled to each one's own lattice. The face is an ideal one, in a small cell with no other defect, and energies are electronic unless they say otherwise. The slab is Ru36Si36, 10.4 Å thick with its lowest 24 atoms held, in a cell of 0.73 nm² by 23.9 Å. Its k-mesh is 3×3 for structures and 4×4 shifted for energies, which are extrapolated from a Gaussian smearing of 0.2 eV, and have a dipole correction. The slab's runs have no spin, and each state was tested for a magnet from one start in rev-vdW-DF2. Against rev-vdW-DF2's, lengths are +0.6% in RPBE, +0.3% in BEEF-vdW, -0.6% in r²SCAN+rVV10. The guest is counted from solid Rh, and the atom that it replaces from solid Ru, which needn't be in equilibrium with this compound.", "search": "One Ru atom was replaced in each of 3 of its planes. At each site, PET-MAD relaxed 32 starts up to 1.5 Å off the site, and DFT the lowest one or two that stayed within 2.4 Å of it and left the other atoms on theirs. Any structure in which whole planes of the film had slid was set aside, even if lower, since these values are for the unfaulted film. The guest may be lower between the atoms, on top of the face, or where a neighbour has filled the site, none of which is sought here, and nor is any barrier.", "known_errors": ["Our check against measurements, mostly quoted ones, had only lone atoms in pure metals, with no halogen and only two on a lattice site. It added the interstitials' zero-point energies. For the deepest H's energy against the enthalpy of solution in the bulk, in 14 cases (H), rev-vdW-DF2 was off by a mean 0.11 eV (24% of their mean size), and by 21% in the changes between them, which met our mark. The first figure is 42% in RPBE, 52% in BEEF-vdW and 23% in r²SCAN+rVV10. For the face's state against the deepest, beside the enthalpy of segregation, in 15 cases (C, S, Si and H), rev-vdW-DF2 was off by a mean 0.29 eV (23% of their mean size), and by 56% in the changes between them, which missed our mark. The first figure is 25% in RPBE, 25% in BEEF-vdW and 30% in r²SCAN+rVV10. Those on a lattice site were off by 0.70 eV (50%) and 0.75 eV (79%), against measurements that we had marked beforehand as weak.", "In random samples, the differences between a case's states and tops moved by a mean 0.01 eV (1% of their mean size) and at most 0.10 eV, in 174 cases, with two more k-points each way in rev-vdW-DF2. Lone atoms' formation energies then moved by a mean 0.01 eV (1% of their mean size) and at most 0.14 eV, in 171 cases. The Bader charges' grid wasn't tested.", "Our DFT code, a second code with its own datasets, differed on the energies between states and tops by a mean 0.02 eV (1% of their mean size) and at most 0.14 eV, in 122 cases, and in r²SCAN+rVV10 by a mean 0.02 eV (1% of their mean size) and at most 0.15 eV, in 122 cases. It didn't repeat the formation energies.", "On lattice sites, a larger slab moved those differences in rev-vdW-DF2 by a mean 0.11 eV (13% of their mean size) and at most 0.53 eV, in 18 cases, and the formation energies by a mean 0.09 eV (5% of their mean size) and at most 0.59 eV, in 20 cases.", "Between the atoms, a larger slab moved those differences in rev-vdW-DF2 by a mean 0.08 eV (4% of their mean size) and at most 0.37 eV, in 9 cases, and the formation energies by a mean 0.05 eV (4% of their mean size) and at most 0.20 eV, in 9 cases.", "With three times the starts, on the same potential, 1 of 119 states and 1 of 15 tops were new or over 0.05 eV lower."], "sites": [{"site_under_the_outermost_atoms_Å": 0.2, "the_guest_lies": "in the site", "formation_energy_eV": {"rev-vdW-DF2": -0.52, "RPBE": -0.48, "BEEF-vdW": -0.45, "r²SCAN+rVV10": -0.46, "range": "0.07 eV, 15% of their mean size", "signs": "agree"}, "energy_over_that_at_4.2_Å_eV": {"rev-vdW-DF2": -0.41, "RPBE": -0.41, "BEEF-vdW": -0.42, "r²SCAN+rVV10": -0.47, "range": "0.06 eV, 14% of their mean size", "signs": "agree"}, "in_rev-vdW-DF2": {"move_off_the_site_Å": 0.0, "height_over_the_clean_face's_outermost_atoms_Å": -0.17, "nearest_neighbours_Å": {"Si": [2.46, 2.46, 2.56, 2.56, 2.57, 2.57], "Ru": [2.89, 2.89, 2.91, 2.92]}, "bader_charge_e": -0.7, "largest_move_of_a_film_atom_Å": 0.03, "it_and_its_neighbours_Å": "Rh 0.00 0.00 -0.17; Si -0.50 1.40 -2.13; Si 0.50 -1.40 -2.13; Si 1.46 2.09 0.01; Si -1.46 -2.09 0.01; Si 2.47 -0.71 0.01; Si -2.47 0.71 0.01; Ru 1.93 0.68 -2.20; Ru -1.93 -0.68 -2.20; Ru -0.98 2.75 -0.17; Ru 0.98 -2.75 -0.17"}}, {"site_under_the_outermost_atoms_Å": 2.2, "the_guest_lies": "in the site", "formation_energy_eV": {"rev-vdW-DF2": -0.28, "RPBE": -0.23, "BEEF-vdW": -0.19, "r²SCAN+rVV10": -0.18, "range": "0.10 eV, 45% of their mean size", "signs": "agree"}, "energy_over_that_at_4.2_Å_eV": {"rev-vdW-DF2": -0.17, "RPBE": -0.15, "BEEF-vdW": -0.16, "r²SCAN+rVV10": -0.19, "range": "0.04 eV, 24% of their mean size", "signs": "agree"}, "in_rev-vdW-DF2": {"move_off_the_site_Å": 0.01, "height_over_the_clean_face's_outermost_atoms_Å": -2.22, "nearest_neighbours_Å": {"Si": [2.5, 2.5, 2.56, 2.56, 2.57, 2.57, 2.74, 2.74], "Ru": [2.88, 2.88, 2.88, 2.88, 2.92, 2.92]}, "bader_charge_e": -0.73, "largest_move_of_a_film_atom_Å": 0.08, "it_and_its_neighbours_Å": "Rh 0.00 0.00 -2.22; Si 0.50 -1.40 -4.24; Si -0.50 1.40 -4.24; Si -1.47 -2.09 -2.10; Si 1.47 2.09 -2.10; Si -2.47 0.70 -2.10; Si 2.47 -0.70 -2.10; Si -0.50 1.43 0.06; Si 0.50 -1.43 0.06; Ru -1.94 -0.68 -4.23; Ru 1.94 0.69 -4.23; Ru 1.92 0.68 -0.19; Ru -1.92 -0.68 -0.19; Ru -0.97 2.75 -2.21; Ru 0.97 -2.75 -2.21"}}, {"site_under_the_outermost_atoms_Å": 4.2, "the_guest_lies": "in the site", "formation_energy_eV": {"rev-vdW-DF2": -0.11, "RPBE": -0.08, "BEEF-vdW": -0.03, "r²SCAN+rVV10": 0.01, "range": "0.12 eV, of values near zero", "signs": "too near zero to tell"}, "in_rev-vdW-DF2": {"move_off_the_site_Å": 0.02, "height_over_the_clean_face's_outermost_atoms_Å": -4.26, "nearest_neighbours_Å": {"Si": [2.54, 2.54, 2.56, 2.56, 2.57, 2.57, 2.65, 2.65], "Ru": [2.87, 2.88, 2.9, 2.9, 2.92, 2.92]}, "bader_charge_e": -0.72, "largest_move_of_a_film_atom_Å": 0.04, "it_and_its_neighbours_Å": "Rh 0.00 0.00 -4.26; Si -0.50 1.40 -6.32; Si 0.50 -1.40 -6.32; Si 1.47 2.09 -4.21; Si -1.47 -2.09 -4.21; Si -2.47 0.70 -4.21; Si 2.47 -0.70 -4.21; Si -0.50 1.40 -2.07; Si 0.50 -1.40 -2.07; Ru -1.92 -0.68 -2.23; Ru 1.92 0.68 -2.23; Ru -1.94 -0.69 -6.30; Ru 1.94 0.69 -6.30; Ru 0.98 -2.75 -4.24; Ru -0.98 2.75 -4.24"}}], "run_times": ["rev-vdW-DF2 single points on a crystal at several volumes in VASP, 3 runs (1 to 2 atoms): 361 to 370 s each on 16 vCPUs (AMD EPYC).", "RPBE single points on a crystal at several volumes in VASP, 3 runs (1 to 2 atoms): 28 to 45 s each on 16 vCPUs (AMD EPYC, Intel Xeon).", "BEEF-vdW single points on a crystal at several volumes in VASP, 3 runs (1 to 2 atoms): 242 to 431 s each on 16 vCPUs (AMD EPYC, Intel Xeon).", "r²SCAN+rVV10 single points on a crystal at several volumes in VASP, 3 runs (1 to 2 atoms): 82 to 132 s each on 16 vCPUs (AMD EPYC).", "a search with the learned potential PET-MAD, 4 runs (72 atoms): 47 to 68 s each on 16 vCPUs (AMD EPYC).", "rev-vdW-DF2 relaxation of a slab in VASP, with the learned potential PET-MAD choosing the steps, 5 runs (72 atoms): 981 to 1,338 s each on 16 vCPUs (AMD EPYC, Intel Xeon).", "rev-vdW-DF2 single point on a slab in VASP, with Bader's charges by critic2, 4 runs (72 atoms): 457 to 737 s each on 16 vCPUs (AMD EPYC, Intel Xeon).", "RPBE, BEEF-vdW and r²SCAN+rVV10 single points on a slab in VASP, 4 runs (72 atoms): 2,551 to 4,631 s each on 16 vCPUs (AMD EPYC).", "rev-vdW-DF2 test for spin in VASP, 4 runs (72 atoms): 1,795 to 4,299 s each on 16 vCPUs (AMD EPYC, Intel Xeon)."]}